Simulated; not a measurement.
{"formula": "Zr4CoC2", "space_group": "Cmcm", "property": "Bader charges", "method": {"name": "r²SCAN, with Bader's analysis of the density", "program": "our DFT code", "known_error": "In our tests on over 100 crystals, our DFT code's and VASP's mean charges of an element differed by 0.01 e in the median, and by about 0.3 e at most, in perchlorates, where our DFT code's match a calculation with all the electrons."}, "notes": ["Sites are numbered by element in the order of the structure's list, and are given only where an element's atoms differ by 0.05 e or more.", "A Bader charge is not an oxidation state: in a salt it's usually smaller, and in an alloy it also counts how the atoms share the space.", "Our own script averages the atoms' charges, and gives any maximum of the density on a bond between two like atoms of a non-metal or metalloid to those atoms.", "Electrons between the atoms, as in an electride, count as an atom's unless the density has a maximum there.", "The remaining notes are on the crystal's structure and ground state.", "r²SCAN puts the magnetic metals Cr, Fe and Co too low in energy beside many of their compounds, so one that has been made can seem unstable, most of all where that element is among its competing phases."], "caution": "The crystal's structure or ground state is in some doubt; see the notes after the results.", "values": {"mean_charges_e": {"Zr": 1.56, "Co": -1.98, "C": -2.13}, "charges_of_unlike_sites_e": {"Zr1": 1.79, "Zr2": 1.25, "Zr3": 1.6}, "mean_basin_volumes_Å3": {"Zr": 14.3, "Co": 22.7, "C": 15.0}}, "structure": {"cell": {"a": 3.33, "b": 11.128, "c": 11.88}, "sites": [["Zr", "4a", 0, 0, 0], ["Zr", "4c", 0, 0.4398, 0.25], ["Zr", "8f", 0, 0.27, 0.6111], ["Co", "4c", 0, 0.1118, 0.25], ["C", "8f", 0, 0.3648, 0.0602]], "relaxed_in": "r²SCAN", "starting_structure": "a calculated one from the Alexandria database"}, "ground_state": {"method": "r²SCAN", "program": "our DFT code", "energy_above_hull_meV_per_atom": 81, "magnetic_order": "antiferromagnetic"}, "notes_on_the_results": {"notes": ["The remaining notes are on the crystal's structure and ground state.", "DFT often gives a metal weak moments that the real one lacks, so this one's may not be real."]}, "run_times": {"this_property": ["Our DFT code, r²SCAN single point with Bader charges, 2 runs (28 atoms, 240 k-points, spin-polarised): 2.3 to 5.0 min each on 16 vCPUs (AMD EPYC)."]}}